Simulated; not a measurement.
{"material": "amorphous SiO₂/largely crystalline HfO₂ with an oxide layer of 50% Ba and 50% Tl, at 10.9×10¹⁴ cations/cm²", "family": "thinner and thicker dipole layers between amorphous silica and largely crystalline hafnia", "design": {"dopant": "Tl", "codopant": "Ba", "share": 50, "cations": 12}, "added_cations_1e14_per_cm2": {"Ba": 5.44, "Tl": 5.44}, "method": "Learned potentials made this structure. NEP89 quenched the two films, and PET-MAD relaxed them, and then, with every mass set to 25 u, melted the middle of the stack at 5000 K, held it at 3200 K for 4.5 ps, cooled it to 1400 K in 9 ps and then to 100 K, and relaxed it. r²SCAN at 500 eV (PAW, Γ point, dipole correction) then relaxed it for up to 12 steps, towards 0.12 eV/Å. Atoms tagged 0 stayed where the potentials put them, and those tagged 2 moved as one body. The undoped stacks' and crystalline oxides' values were calculated beforehand in the DFT code, with the same PAW files. A threshold shift is the vacuum step of a blank, which is the same stack with a layer of HfO₂, less this stack's. The blank's layer has as many cations as this one. What HSE06 adds to the blank is taken from a blank with eight. No cell was tested for whether bonds still join the silica to the hafnia.", "check_against_measurements": "At this dose the method failed its check. With La, Al and Y, mean shifts from the blank were 0.37 V off, where predicting no shift gives 0.29, though the three came out in the measured order. From the stack with no layer, which wasn't the check's zero, they were 0.20 V off. The measured values were interpolated or scaled from other doses, and the other elements and quantities are unchecked at this one. No measured shift was compared for Ba. No measured shift was compared for Tl.", "limits": "There is no silicon channel, gate metal or fixed charge, and the layer was put at the interface by hand. The potentials have no explicit long-range electrostatics. PET-MAD's energies favour large dipoles more than r²SCAN's do, so it probably exaggerates differences between layers. The slab's free faces can set its gap. The melt's height is fixed by an assumed volume for each oxide, which the added thickness mostly repeats.", "note": "This is one small glass. Its step scatters from glass to glass by 0.6 to 1.2 V, depending on the layer, so only the mean of many is a prediction. A state's shares are as the DFT code divides it among the atoms, and another division would give other shares.", "zero_of_the_shifts": "The blank only adds HfO₂ to HfO₂, which should shift nothing, yet its vacuum step lies 0.41 ± 0.05 V from that of the stack with no layer, for an unknown cause. So the zero of these shifts is unsure by about that much, and those from the blank were mostly more negative than the measured ones.", "threshold_shift_of_all_cells_V": {"mean": -1.543, "standard_error": 0.081, "cells": 124, "mean_from_the_stack_with_no_layer": -1.138}, "r2SCAN": {"vacuum_step_hafnia_less_silica_eV": 0.686, "slab_gap_eV": 3.029, "highest_filled_state_shares": {"O": 0.59, "Si": 0.01, "Hf": 0.03, "Tl": 0.37, "Ba": 0.01}, "lowest_empty_state_shares": {"O": 0.49, "Si": 0.18, "Hf": 0.0, "Tl": 0.25, "Ba": 0.07}, "threshold_shift_V": -1.431, "largest_force_left_eV_per_angstrom": 0.088, "dopants": {"Ba": {"effective_coordination_number": 5.75, "oxygen_bond_angstrom": 2.737, "share_of_its_oxygens_on_Si": 0.41, "share_of_its_oxygens_on_Hf": 0.66}, "Tl": {"effective_coordination_number": 3.14, "oxygen_bond_angstrom": 2.659, "share_of_its_oxygens_on_Si": 0.67, "share_of_its_oxygens_on_Hf": 0.39}}, "Si_O_Si_bridges": 43, "oxygens_on_one_Si": 10, "O_O_bonds": 0}, "structure_from_the_learned_potentials": {"cell_angstrom": [10.5, 10.5, 31.0], "elements": "O O O Si O Si O Si O O O Si Si O Si O Si O O Si O O O Si Si O O O Si Si O Si O Si O Si O Si O Si O O Si O Si O O O O Si O O O O O O O O O O Si O Si O Si O O O O O Si O Hf Hf O Hf O O O O O O Hf O Hf Hf O Hf O Hf O O O O O Hf Hf Hf O O Hf O Hf O O O O Hf Hf O O O Hf O O O Hf O O Hf O O O Hf O O O O O O Hf O Hf O O O Hf O O Hf O O Hf O Tl Ba O O O Ba O O O Ba Ba Tl O Ba O Tl Tl Tl O Tl Ba", "tags": "111010011010001111101001000000111001010101100100101101010011110010001110222112122122121111221112111212121121212122121122212221212111212212121221111111111111111111111", "positions_angstrom": [[2.591, 5.834, 10.047], [4.841, 3.246, 14.109], [3.997, 4.547, 11.966], [3.048, 6.274, 8.551], [5.069, 5.284, 9.704], [3.704, 4.766, 6.086], [3.866, 1.414, 7.597], [5.13, 3.462, 12.584], [1.906, 8.194, 12.08], [5.513, 8.206, 5.472], [8.019, 6.229, 11.897], [8.765, 9.824, 6.404], [5.03, 0.634, 8.413], [2.208, 0.648, 5.648], [2.292, 9.73, 11.799], [4.707, 2.13, 11.706], [5.537, 6.813, 9.099], [8.033, 8.749, 11.797], [8.491, 1.673, 9.931], [8.962, 6.721, 6.595], [5.913, 7.493, 12.953], [8.94, 5.704, 7.875], [10.147, 10.12, 5.56], [3.683, 4.644, 10.397], [7.987, 1.631, 8.391], [7.657, 6.452, 5.625], [0.04, 3.918, 9.032], [5.44, 9.821, 7.522], [5.764, 9.775, 5.915], [8.961, 4.293, 8.672], [1.475, 0.227, 12.738], [4.973, 0.55, 11.488], [1.308, 1.628, 8.649], [3.611, 1.467, 5.996], [2.461, 5.691, 5.483], [6.969, 7.469, 11.796], [8.666, 0.412, 7.594], [9.693, 1.119, 10.859], [1.766, 6.825, 7.73], [1.184, 0.068, 9.087], [6.324, 6.992, 7.669], [8.14, 4.474, 10.037], [0.812, 6.223, 15.804], [6.371, 1.542, 8.464], [6.106, 6.777, 6.063], [6.431, 0.278, 12.1], [8.414, 3.063, 7.742], [5.112, 5.533, 5.66], [2.252, 10.023, 10.143], [1.471, 6.856, 6.121], [4.787, 0.215, 9.921], [10.277, 10.372, 9.94], [4.819, 0.511, 5.32], [1.656, 6.453, 17.215], [8.879, 8.308, 7.0], [6.621, 3.948, 12.152], [3.632, 4.993, 7.707], [3.628, 3.132, 5.674], [3.896, 10.08, 12.21], [0.393, 2.228, 10.98], [7.79, 10.132, 12.684], [6.408, 7.498, 10.242], [1.202, 9.896, 6.066], [1.726, 8.403, 5.586], [8.048, 4.597, 11.692], [1.096, 9.805, 7.67], [4.09, 7.516, 8.75], [7.354, 10.024, 5.587], [9.336, 4.104, 12.471], [2.643, 3.403, 10.015], [1.125, 2.875, 9.66], [10.402, 6.494, 5.854], [4.083, 9.358, 25.246], [9.339, 9.354, 25.259], [5.229, 0.606, 25.68], [4.62, 9.671, 21.841], [2.037, 3.068, 19.595], [0.303, 2.354, 23.862], [4.748, 1.548, 16.6], [5.555, 5.857, 23.861], [5.225, 4.108, 25.676], [2.201, 5.984, 20.13], [4.079, 5.855, 25.246], [8.085, 2.354, 23.676], [3.778, 2.139, 18.163], [1.42, 0.606, 24.144], [6.765, 4.097, 22.057], [8.056, 5.653, 21.56], [9.883, 6.559, 21.169], [5.624, 4.954, 18.53], [0.306, 9.355, 23.863], [8.081, 5.857, 23.675], [1.288, 0.844, 22.018], [1.596, 6.732, 14.485], [1.546, 4.132, 22.084], [1.415, 7.604, 24.14], [0.9, 0.688, 17.92], [5.832, 2.405, 21.305], [7.569, 2.018, 20.182], [2.789, 0.61, 25.619], [6.369, 7.644, 19.84], [10.482, 7.6, 25.674], [0.476, 5.017, 20.653], [5.225, 7.606, 25.677], [3.821, 4.374, 17.748], [5.203, 2.863, 19.422], [8.043, 0.606, 25.637], [1.74, 4.37, 17.747], [4.08, 2.355, 25.248], [5.705, 6.903, 17.995], [2.828, 5.852, 23.657], [5.055, 5.838, 20.258], [1.416, 4.104, 24.141], [2.834, 9.366, 23.659], [4.122, 3.708, 21.715], [5.56, 9.358, 23.867], [8.662, 3.302, 19.082], [0.951, 0.065, 16.089], [2.786, 4.107, 25.615], [9.337, 2.351, 25.258], [0.3, 5.852, 23.858], [3.773, 7.774, 21.788], [8.04, 7.606, 25.632], [6.671, 4.106, 24.158], [10.482, 4.102, 25.676], [7.857, 8.84, 19.437], [2.833, 2.353, 23.658], [5.11, 9.222, 20.0], [2.786, 7.608, 25.609], [7.223, 3.91, 17.801], [3.59, 5.723, 21.557], [10.429, 4.675, 18.707], [9.334, 5.852, 25.257], [9.89, 6.998, 15.831], [8.039, 4.105, 25.632], [8.089, 9.363, 23.676], [2.49, 2.333, 21.449], [10.486, 0.603, 25.679], [9.246, 3.989, 20.95], [6.675, 0.607, 24.161], [9.746, 1.833, 18.35], [5.559, 2.356, 23.868], [6.67, 7.607, 24.158], [4.03, 1.022, 21.314], [6.644, 2.46, 15.604], [1.079, 5.636, 12.405], [2.007, 2.499, 17.038], [0.445, 9.556, 18.93], [6.862, 7.4, 21.886], [9.638, 7.403, 18.392], [9.065, 0.605, 12.242], [7.919, 9.852, 14.227], [6.343, 0.464, 22.08], [2.85, 1.54, 14.741], [9.246, 10.414, 21.218], [9.792, 7.843, 9.961], [0.769, 4.573, 15.855], [2.893, 8.287, 18.783], [7.554, 5.816, 19.635], [9.771, 2.756, 14.604], [7.128, 7.64, 15.353], [7.011, 0.305, 18.203], [2.837, 0.441, 18.572], [3.82, 8.024, 14.173], [0.047, 9.15, 14.303]]}, "structure_after_r2SCAN": {"cell_angstrom": [10.5, 10.5, 31.0], "elements": "O O O Si O Si O Si O O O Si Si O Si O Si O O Si O O O Si Si O O O Si Si O Si O Si O Si O Si O Si O O Si O Si O O O O Si O O O O O O O O O O Si O Si O Si O O O O O Si O Hf Hf O Hf O O O O O O Hf O Hf Hf O Hf O Hf O O O O O Hf Hf Hf O O Hf O Hf O O O O Hf Hf O O O Hf O O O Hf O O Hf O O O Hf O O O O O O Hf O Hf O O O Hf O O Hf O O Hf O Tl Ba O O O Ba O O O Ba Ba Tl O Ba O Tl Tl Tl O Tl Ba", "tags": "111010011010001111101001000000111001010101100100101101010011110010001110222112122122121111221112111212121121212122121122212221212111212212121221111111111111111111111", "positions_angstrom": [[2.611, 5.818, 10.054], [4.935, 3.33, 14.141], [4.042, 4.444, 11.927], [3.048, 6.274, 8.551], [5.071, 5.268, 9.676], [3.704, 4.766, 6.086], [3.866, 1.414, 7.597], [5.161, 3.369, 12.593], [1.551, 8.193, 11.831], [5.513, 8.206, 5.472], [7.812, 6.137, 11.968], [8.765, 9.824, 6.404], [5.03, 0.634, 8.413], [2.208, 0.648, 5.648], [2.209, 9.666, 11.716], [4.593, 1.965, 11.903], [5.534, 6.808, 9.102], [8.008, 8.665, 11.84], [8.492, 1.661, 9.926], [8.962, 6.721, 6.595], [5.779, 7.536, 12.942], [8.94, 5.704, 7.875], [10.147, 10.12, 5.56], [3.694, 4.613, 10.376], [7.987, 1.631, 8.391], [7.657, 6.452, 5.625], [0.04, 3.918, 9.032], [5.44, 9.821, 7.522], [5.764, 9.775, 5.915], [8.961, 4.293, 8.672], [1.487, 0.216, 12.668], [4.91, 0.418, 11.526], [1.261, 1.638, 8.632], [3.611, 1.467, 5.996], [2.461, 5.691, 5.483], [6.873, 7.445, 11.821], [8.666, 0.412, 7.594], [9.672, 1.086, 10.873], [1.766, 6.825, 7.73], [1.156, 0.083, 9.076], [6.324, 6.992, 7.669], [8.146, 4.484, 10.032], [1.166, 6.35, 15.703], [6.371, 1.542, 8.464], [6.106, 6.777, 6.063], [6.371, 0.155, 12.131], [8.414, 3.063, 7.742], [5.112, 5.533, 5.66], [2.268, 10.054, 10.082], [1.471, 6.856, 6.121], [4.786, 0.242, 9.925], [10.27, 10.353, 9.943], [4.819, 0.511, 5.32], [1.814, 6.491, 17.201], [8.879, 8.308, 7.0], [6.652, 3.727, 12.052], [3.632, 4.993, 7.707], [3.628, 3.132, 5.674], [3.841, 9.848, 12.126], [0.37, 2.205, 10.98], [7.754, 10.049, 12.715], [6.366, 7.516, 10.248], [1.202, 9.896, 6.066], [1.726, 8.403, 5.586], [8.032, 4.547, 11.688], [1.096, 9.805, 7.67], [4.09, 7.516, 8.75], [7.354, 10.024, 5.587], [9.362, 4.149, 12.457], [2.636, 3.384, 9.991], [1.106, 2.869, 9.67], [10.402, 6.494, 5.854], [4.237, 9.205, 25.096], [9.493, 9.2, 25.108], [5.383, 0.452, 25.53], [4.772, 9.538, 21.724], [2.118, 3.028, 19.492], [0.457, 2.2, 23.712], [4.736, 1.433, 16.427], [5.709, 5.704, 23.711], [5.379, 3.955, 25.526], [2.32, 5.812, 19.944], [4.233, 5.701, 25.096], [8.239, 2.2, 23.526], [3.861, 2.073, 18.021], [1.574, 0.452, 23.994], [6.921, 3.936, 21.897], [8.23, 5.475, 21.418], [10.049, 6.337, 20.968], [5.779, 4.828, 18.362], [0.46, 9.202, 23.713], [8.234, 5.704, 23.525], [1.432, 0.697, 21.851], [2.024, 7.044, 14.509], [1.711, 3.996, 21.939], [1.569, 7.451, 23.99], [0.974, 0.632, 17.78], [5.968, 2.272, 21.152], [7.658, 1.879, 19.974], [2.943, 0.457, 25.469], [6.49, 7.485, 19.715], [10.636, 7.446, 25.524], [0.628, 4.761, 20.455], [5.379, 7.452, 25.527], [3.962, 4.286, 17.592], [5.312, 2.764, 19.265], [8.197, 0.452, 25.487], [1.916, 4.376, 17.616], [4.234, 2.201, 25.098], [5.98, 6.759, 17.785], [2.982, 5.698, 23.507], [5.141, 5.743, 20.053], [1.57, 3.95, 23.991], [2.988, 9.213, 23.509], [4.274, 3.569, 21.566], [5.714, 9.205, 23.717], [8.742, 3.196, 18.894], [1.084, 0.091, 15.93], [2.94, 3.953, 25.465], [9.491, 2.198, 25.108], [0.454, 5.699, 23.708], [3.868, 7.637, 21.592], [8.194, 7.453, 25.482], [6.825, 3.953, 24.008], [10.636, 3.949, 25.526], [7.991, 8.675, 19.329], [2.987, 2.2, 23.508], [5.265, 9.083, 19.872], [2.94, 7.454, 25.459], [7.332, 3.767, 17.552], [3.7, 5.565, 21.391], [10.532, 4.548, 18.478], [9.488, 5.698, 25.107], [10.16, 6.943, 15.635], [8.193, 3.951, 25.482], [8.243, 9.21, 23.526], [2.636, 2.182, 21.315], [10.64, 0.449, 25.529], [9.393, 3.784, 20.777], [6.829, 0.453, 24.011], [9.801, 1.754, 18.117], [5.713, 2.202, 23.718], [6.824, 7.453, 24.008], [4.175, 0.867, 21.165], [6.7, 2.22, 15.486], [1.251, 5.645, 12.619], [2.068, 2.486, 16.939], [0.488, 9.484, 18.734], [7.008, 7.212, 21.721], [9.746, 7.248, 18.271], [9.011, 0.547, 12.232], [7.892, 9.768, 14.254], [6.502, 0.318, 21.922], [2.857, 1.632, 14.615], [9.305, 10.355, 21.112], [10.021, 7.773, 10.199], [1.238, 4.698, 15.544], [2.882, 8.276, 18.921], [7.66, 5.572, 19.5], [9.796, 2.873, 14.713], [7.28, 7.167, 15.296], [7.044, 0.106, 18.129], [2.881, 0.423, 18.508], [4.155, 8.387, 14.549], [0.034, 9.194, 14.254]]}, "run_times": ["melt and quench of 2 cells with the learned potential PET-MAD, 64 runs (165 atoms): 3,746 to 5,618 s each on 4 vCPUs (AMD EPYC).", "r²SCAN relaxation, 124 runs (165 atoms): 135 to 843 s each on 16 vCPUs (AMD EPYC, Intel Xeon).", "HSE06 single point, 4 runs (165 atoms): 507 to 550 s each on 16 vCPUs (AMD EPYC)."]}